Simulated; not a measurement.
{"conductor": "Al3Sc (L12)", "space_group": "Pm-3m (221)", "shape": "a free-standing (110) film with both faces ending in Al", "atoms_in_the_bare_cut's_repeat": "Al8Sc2", "cover_on_the_upper_face": "O", "nominal_thickness_nm_at_r²SCAN's_lattice": 0.72, "series": ["The (110) films of Al3Sc (L12) with both faces ending in Al, with O on the upper face", "Covers on the 0.72 nm (110) film of Al3Sc (L12) with both faces ending in Al"], "about": "The ballistic conductance counts the channels that are open along the current, with the atoms at rest. It's the most that this perfect periodic structure could pass, with ideal contacts, and isn't a resistivity: a real line conducts far less once it's longer than a mean free path, and roughness can scatter its surface's states most.", "method": "Plane-wave PAW DFT in VASP, in r²SCAN, PBEsol and RPBE, at 450 eV, with the datasets O, Al and Sc_sv, about 13 Å of vacuum and no dipole correction. The structure is r²SCAN's, and in PBEsol and RPBE it's scaled evenly to that method's own bulk volume, without being relaxed again. The self-consistent run, which gives the work function, has a Gaussian smearing of 0.06 eV, and k-points that span 60 Å or more. In its fixed potential we took the bands and their slopes at 1018 k-points in r²SCAN, on a mesh that is 4 times as fine near the Fermi level. Our own script then continued each level linearly across its cell of that mesh, found the chemical potential at 300 K, and averaged the number of open channels over the electrons' energies. The bulk's values are calculated likewise, along the same direction. The nominal thickness is that of a layer that holds the conductor's atoms at the bulk's mean volume for an atom. The adsorption energy is over the bare film and half of a molecule of O2, at 0 K and with no zero-point energy, so a negative one binds. 1 fΩ m² is 10⁻¹⁵ Ω m², and one quantum is 77.5 µS.", "structure_found_by": "It's a flat cut through the crystal. It keeps r²SCAN's bulk lattice along its plane, in the shortest repeat. PBEsol relaxed all its atoms, both as cut and from a shaken start with no symmetry. The shaken one ended no lower, to within 5 meV, so r²SCAN then relaxed the other. Longer repeats and other packings weren't searched, so it needn't be the lowest form, and a real film might reconstruct or break up. One O atom in each repeat was then set on the upper face at 6 places in turn, and the whole film was shaken and relaxed in PBEsol. Those ended up to 0.16 eV apart, and r²SCAN relaxed the lowest, in any symmetry that it nearly had and that cost it no energy. It did the same for the next that was over 0.02 eV higher, and this is the lower of the two. Other coverages, other orders and starts beneath the face weren't tried. The cover has one atom in each repeat of the bare film, or 4.2 per nm². It's perfectly ordered, so it changes the bands but scatters nothing. Its atoms lie 4.1 Å apart, in rows that are 5.8 Å apart and run at 0° to [001] and 90° to [1-10]. r²SCAN's relaxation has 0.1 eV of smearing, and k-points that span 40 Å or more. With those it also tried a start with parallel moments and one with mixed signs. No moment of 0.1 μB stayed that lowers the cell by 3 meV, so the final runs start with no spin.", "tests": "Our sums gave free electrons' exact conductance within 1% in one, two and three dimensions, but they can miscount at a node or a small gap, usually upwards, unless the mesh there is very fine. Several metals' bulk conductances are within about 1% of those that a second code, our DFT code, gave by another method, and CoSi's and CuAl2's within 3%. A finer mesh moved most tested bulks' by at most about 1%. In seven films, of Cu, Ru, Mo, NiAl, MoP, CoSi and NbAs, a cutoff of 600 eV, 5 Å more vacuum, denser k-points or a finer mesh for the bands moved r²SCAN's conductance by at most 1.1%, its excess energy by 0.4% and its work function by 0.03 eV (0.7%). ", "lab_check": "The conductance hasn't been checked against measurements. The work functions missed our check, on 24 clean faces of ten elements, in films of 1.5 nm or more, against Derry, Kern and Worth's recommended values (as arXiv:1902.07811 quotes them). On average r²SCAN's were 0.28 eV (5.9%) off, PBEsol's 0.20 eV (4.2%) and RPBE's 0.41 eV (8.7%), mostly too low, where our mark was 5%. Their changes between faces were 38 to 43% off, against a mark of 35%, though about 89% had the right sign.", "results": {"r²SCAN": {"ballistic_conductance_along": {"[001]": {"in_quanta_of_2e2_over_h_per_nm_of_width": 3.16, "per_area_of_the_cross_section_per_fOhm_m2": 0.339, "the_bulk's_per_fOhm_m2": 0.581, "over_the_bulk's": 0.584, "over_the_bare_film's": 0.439, "quanta_with_the_chemical_potential_shifted_by_eV": {"-0.2": 3.74, "-0.1": 3.2, "+0.1": 3.77, "+0.2": 3.95}, "conductivity_over_the_bulk's_if_all_states_had_one_lifetime": 0.387}, "[1-10]": {"in_quanta_of_2e2_over_h_per_nm_of_width": 2.6, "per_area_of_the_cross_section_per_fOhm_m2": 0.279, "the_bulk's_per_fOhm_m2": 0.571, "over_the_bulk's": 0.488, "over_the_bare_film's": 0.42, "quanta_with_the_chemical_potential_shifted_by_eV": {"-0.2": 3.13, "-0.1": 2.67, "+0.1": 2.88, "+0.2": 2.72}, "conductivity_over_the_bulk's_if_all_states_had_one_lifetime": 0.222}}, "density_of_states_at_the_chemical_potential_per_eV_and_atom_of_the_conductor": 0.297, "the_bulk's_density_of_states": 0.291, "mean_of_the_two_faces'_work_functions_eV": 4.04, "adsorption_energy_eV_per_atom": -4.58}, "PBEsol": {"lengths_scaled_by": 0.9967, "ballistic_conductance_along": {"[001]": {"in_quanta_of_2e2_over_h_per_nm_of_width": 3.41, "per_area_of_the_cross_section_per_fOhm_m2": 0.367, "the_bulk's_per_fOhm_m2": 0.584, "over_the_bulk's": 0.627, "over_the_bare_film's": 0.455, "quanta_with_the_chemical_potential_shifted_by_eV": {"-0.2": 4.15, "-0.1": 3.3, "+0.1": 4.08, "+0.2": 4.19}, "conductivity_over_the_bulk's_if_all_states_had_one_lifetime": 0.39}, "[1-10]": {"in_quanta_of_2e2_over_h_per_nm_of_width": 2.65, "per_area_of_the_cross_section_per_fOhm_m2": 0.285, "the_bulk's_per_fOhm_m2": 0.576, "over_the_bulk's": 0.495, "over_the_bare_film's": 0.425, "quanta_with_the_chemical_potential_shifted_by_eV": {"-0.2": 3.34, "-0.1": 2.69, "+0.1": 2.87, "+0.2": 3.01}, "conductivity_over_the_bulk's_if_all_states_had_one_lifetime": 0.212}}, "density_of_states_at_the_chemical_potential_per_eV_and_atom_of_the_conductor": 0.357, "the_bulk's_density_of_states": 0.31, "mean_of_the_two_faces'_work_functions_eV": 4.06, "adsorption_energy_eV_per_atom": -4.33}, "RPBE": {"lengths_scaled_by": 1.0122, "ballistic_conductance_along": {"[001]": {"in_quanta_of_2e2_over_h_per_nm_of_width": 3.35, "per_area_of_the_cross_section_per_fOhm_m2": 0.355, "the_bulk's_per_fOhm_m2": 0.574, "over_the_bulk's": 0.618, "over_the_bare_film's": 0.467, "quanta_with_the_chemical_potential_shifted_by_eV": {"-0.2": 4.0, "-0.1": 3.28, "+0.1": 3.95, "+0.2": 4.17}, "conductivity_over_the_bulk's_if_all_states_had_one_lifetime": 0.406}, "[1-10]": {"in_quanta_of_2e2_over_h_per_nm_of_width": 2.68, "per_area_of_the_cross_section_per_fOhm_m2": 0.284, "the_bulk's_per_fOhm_m2": 0.562, "over_the_bulk's": 0.506, "over_the_bare_film's": 0.426, "quanta_with_the_chemical_potential_shifted_by_eV": {"-0.2": 3.17, "-0.1": 2.72, "+0.1": 2.85, "+0.2": 2.98}, "conductivity_over_the_bulk's_if_all_states_had_one_lifetime": 0.224}}, "density_of_states_at_the_chemical_potential_per_eV_and_atom_of_the_conductor": 0.353, "the_bulk's_density_of_states": 0.328, "mean_of_the_two_faces'_work_functions_eV": 3.93, "adsorption_energy_eV_per_atom": -4.01}}, "agreement_on_the_conductance_per_area": {"[001]": {"range_across_methods_as_percent_of_their_mean": 8, "it_is": "below the bulk's in every method"}, "[1-10]": {"range_across_methods_as_percent_of_their_mean": 2, "it_is": "below the bulk's in every method"}}, "inside_the_film": {"about": "In r²SCAN. The shares of the conductance along [001] weigh each state by its projections on the atoms' spheres, which favour d orbitals.", "layers": 5, "spacings_of_the_top_layers_in_the_bulk_and_here_A": [[1.445, 1.384], [1.445, 1.485], [1.445, 1.54]], "the_cover": {"atoms_per_nm2": 4.2, "height_over_the_conductor's_highest_atom_A": 0.41, "bonds_within_1.25_times_its_shortest_A": {"Al": [1.76, 1.76]}, "percent_of_the_conductance": 4.4}, "percent_of_the_conductance_by_layer_from_the_top": [["Al2", 8.1], ["AlSc", 27.5], ["Al2", 7.7], ["AlSc", 40.8], ["Al2", 11.6]]}, "structure_in_r²SCAN": {"repeat_A": [[4.0866, 0.0, 0.0], [0.0, 5.7793, 0.0]], "currents'_directions": {"[001]": [1.0, 0.0, 0.0], "[1-10]": [0.0, 1.0, 0.0]}, "atoms_A": [["Al", 2.176, 1.36, 7.565], ["Al", 2.176, -1.356, 7.565], ["Al", 4.219, 0.002, 8.772], ["Sc", 4.222, 2.892, 8.943], ["Al", 2.169, -1.442, 10.397], ["Al", 2.169, 1.447, 10.397], ["Al", 4.236, 2.892, 11.883], ["Sc", 4.161, 0.002, 11.881], ["Al", 2.23, 1.634, 13.266], ["Al", 2.23, -1.63, 13.266], ["O", -1.328, 0.002, 13.675]]}, "run_times": ["r²SCAN relaxation of a bulk crystal, in VASP, 3 runs (1 to 4 atoms): 12 to 28 s each on 16 vCPUs (AMD EPYC).", "r²SCAN bands of a bulk crystal, in VASP (4 atoms): 249 s on 32 vCPUs (Intel Xeon).", "PBEsol relaxation of a bulk crystal, in VASP, 4 runs (1 to 4 atoms): 6 to 19 s each on 16 vCPUs (AMD EPYC).", "PBEsol bands of a bulk crystal, in VASP (4 atoms): 132 s on 32 vCPUs (AMD EPYC).", "RPBE relaxation of a bulk crystal, in VASP, 4 runs (1 to 4 atoms): 6 to 17 s each on 16 vCPUs (AMD EPYC).", "RPBE bands of a bulk crystal, in VASP (4 atoms): 50 s on 32 vCPUs (AMD EPYC).", "PBEsol relaxation of a film, in VASP, 10 runs (10 to 11 atoms): 54 to 1,043 s each on 16 vCPUs (AMD EPYC, Intel Xeon).", "r²SCAN relaxation of a film, in VASP, 3 runs (10 to 11 atoms): 241 to 751 s each on 16 vCPUs (AMD EPYC, Intel Xeon).", "r²SCAN single point of a film, in VASP, 7 runs (10 to 11 atoms): 220 to 1,196 s each on 16 vCPUs (AMD EPYC, Intel Xeon).", "r²SCAN bands of a film, in VASP, 2 runs (10 to 11 atoms): 4,202 to 4,465 s each on 16 vCPUs (AMD EPYC, Intel Xeon).", "r²SCAN single point of a bulk crystal, in VASP, 2 runs (1 to 4 atoms): 20 to 176 s each on 16 vCPUs (AMD EPYC, Intel Xeon).", "PBEsol bands of a film, in VASP, 2 runs (10 to 11 atoms): 1,342 to 2,082 s each on 16 vCPUs (AMD EPYC, Intel Xeon).", "PBEsol single point of a bulk crystal, in VASP, 2 runs (1 to 4 atoms): 5 to 38 s each on 16 vCPUs (AMD EPYC, Intel Xeon).", "RPBE bands of a film, in VASP, 2 runs (10 to 11 atoms): 1,921 to 3,493 s each on 16 vCPUs (AMD EPYC).", "RPBE single point of a bulk crystal, in VASP, 2 runs (1 to 4 atoms): 37 to 131 s each on 16 vCPUs (AMD EPYC).", "r²SCAN relaxation of a molecule, in VASP, 2 runs (2 atoms): 24 to 63 s each on 16 vCPUs (AMD EPYC).", "r²SCAN single point of a molecule, in VASP (2 atoms): 34 s on 16 vCPUs (AMD EPYC).", "PBEsol single point of a film, in VASP (10 atoms): 132 s on 16 vCPUs (AMD EPYC).", "PBEsol relaxation of a molecule, in VASP, 2 runs (2 atoms): 14 to 30 s each on 16 vCPUs (AMD EPYC).", "PBEsol single point of a molecule, in VASP (2 atoms): 14 s on 16 vCPUs (AMD EPYC).", "RPBE single point of a film, in VASP (10 atoms): 120 s on 16 vCPUs (AMD EPYC).", "RPBE relaxation of a molecule, in VASP, 2 runs (2 atoms): 17 to 28 s each on 16 vCPUs (AMD EPYC).", "RPBE single point of a molecule, in VASP (2 atoms): 13 s on 16 vCPUs (AMD EPYC)."]}